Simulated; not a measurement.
{"formula": "(H3O)BF4", "space_group": "P-1", "property": "effective masses", "method": {"name": "r²SCAN+rVV10 without spin–orbit coupling or phonons, as the bare bands' conductivity masses, averaged over each edge's carriers at 300 K", "program": "The DFT code and BoltzTraP2 26.3.1"}, "notes": ["A carrier's mass is the harmonic mean over directions.", "The distance to the next band is the least at one k-point, among the states within 0.1 eV of the edge.", "Values are capped at 50 mₑ. A heavier mass is only rough, and the interpolation's noise can make it far too light.", "Coordinates of k are in the reciprocal axes of the conventional cell.", "The remaining notes are on the crystal's structure and ground state.", "In a crystal of molecules, the gap in r²SCAN+rVV10 was typically 35 to 45% narrower than by G₀W₀ in our tests."], "caution": "Some of these results are doubtful; see the notes after them.", "values": {"electron_mass_mₑ": 0.61, "electron_masses_by_direction_mₑ": {"at 7° from [111]": 0.58, "at 19° from [11−1]": 0.61, "at 9° from [1−10]": 0.65}, "electron_density_of_states_mass_mₑ": 0.61, "effective_density_of_conduction_states_at_300_K_per_cm3": 1.2e+19, "conduction_bottom_at": "Γ", "distance_to_the_next_conduction_band_eV": 2.97, "hole_mass_mₑ": 14, "hole_masses_by_direction_mₑ": {"at 10° from the normal to the bc plane": 7.7, "at 10° from [01−1]": 16, "at 7° from [011]": "over 50"}, "hole_density_of_states_mass_mₑ": 18, "effective_density_of_valence_states_at_300_K_per_cm3": 2e+21, "valence_top_at": "near k = (0.42, 0.29, 0.35)", "distance_to_the_next_valence_band_eV": 0.01}, "structure": {"cell": {"a": 4.369, "b": 5.927, "c": 6.164, "alpha": 79.58, "beta": 80.3, "gamma": 85.17}, "sites": [["H", "2i", 0.0395, 0.3388, 0.2979], ["H", "2i", 0.1356, 0.8092, 0.8395], ["H", "2i", 0.2482, 0.8186, 0.5699], ["B", "2i", 0.4377, 0.7099, 0.2018], ["O", "2i", 0.0674, 0.8047, 0.6935], ["F", "2i", 0.2599, 0.5307, 0.3328], ["F", "2i", 0.2592, 0.8452, 0.0524], ["F", "2i", 0.2916, 0.3776, 0.9091], ["F", "2i", 0.5022, 0.848, 0.3525]], "relaxed_in": "r²SCAN+rVV10", "starting_structure": "a measured one from the Crystallography Open Database"}, "ground_state": {"method": "r²SCAN+rVV10", "program": "dft", "energy_above_hull_meV_per_atom": 0, "magnetic_order": "none"}, "notes_on_the_results": {"notes": ["Holes, whose edge lies at a point near k = (0.42, 0.29, 0.35): 7.67 mₑ at 10° from the normal to the bc plane, 15.9 at 10° from [01−1] and 59 at 7° from [011], with a harmonic mean of 14.3. Their density-of-states mass, with all bands and valleys, is 18.3 mₑ. At the edge's own wavevector, the next band lies 0.07 eV lower. Among the states within 0.1 eV of the edge, that vertical distance falls to about 0.01 eV.", "The remaining notes are on the crystal's structure and ground state.", "Its volume ends 13% smaller and its cell's a ends 8% shorter than in the measured structure from which it began. The calculation leaves out thermal and zero-point expansion."], "on_the_method": {"known_error": "We have no test on crystals of molecules or on bands as narrow as its holes', whose masses depend strongly on the functional, and whose real carriers often hop as small polarons."}}, "run_times": {"this_property": ["r²SCAN+rVV10 single point with band energies, 5 runs (18 atoms, 64 k-points): from 8 s (bands at 182 k-points) to 16 s (bands at 310 k-points) on 16 vCPUs (AMD EPYC), summing to 52 s.", "r²SCAN+rVV10 single point with band energies (18 atoms, 64 k-points, bands at 1 k-point): 9 s on 4 vCPUs (AMD EPYC).", "BoltzTraP2, band interpolation and Boltzmann transport (18 atoms, 7 bands, 714 irreducible k-points): 17 s on 4 vCPUs (AMD EPYC).", "Together these used 16 vCPU-minutes."]}}